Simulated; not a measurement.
{"reaction": "[Ge(OH)₅]⁻ + C₂H₅NO₂ ⇌ [Ge(C₂H₄NO₂)(OH)₄]⁻ + H₂O", "what": "Exchange of hydroxide, oxide or water for C₂H₅NO₂, to give Ge(IV) with 1 × glycinate, at a net charge of −1", "ligand": {"name": "glycinate", "as_a_neutral_molecule": "C₂H₅NO₂", "SMILES_without_its_movable_protons,_and_with_its_donors_numbered": "[NH2:1]CC([O-:2])=[O:3]"}, "about": "An equilibrium in water at 25 °C and infinite dilution, of the sort that decides what wet etches, cleans and polishes dissolve and keep in solution. A complex here has one central atom, and is given in its lowest form found, with whatever number of bound waters that has. Ions and ligands are crossed to fill series, so many of these species would really precipitate, polymerise or react further, or form too slowly to be seen, and none of that is considered.", "series": ["Exchange of hydroxide, oxide or water for C₂H₅NO₂, to give M(IV) with 1 × glycinate, at a net charge of −1", "Exchange of hydroxide, oxide or water for L, with a charge of 0, to give Ge(IV) with 1 × L, at a net charge of −1", "Exchange of hydroxide, oxide or water for C₂H₅NO₂, to give Ge(IV) with n × glycinate, at a net charge of −1", "Exchange of hydroxide, oxide or water for C₂H₅NO₂, to give Ge(IV) with 1 × glycinate, at a net charge of q"], "method": {"solvent": "There are two models of the water, both inside a continuum. The fuller one gives each solute 12 explicit outer waters, beyond any that are bound to its centre. The other has no outer waters. The continuum has no hydrogen bonds, and hydrates small or highly charged ions too weakly, so without outer waters a reaction that neutralises charge is often too favourable by many powers of ten.", "structures": "The learned potential OrbMol-v2, with a cheap continuum and corrections from DFT, searched the number of bound waters, the donors, the protons' places, the shape and the conformation. The lowest forms were then relaxed in B3LYP-D4 by PySCF, in C-PCM water with SMD's radii, with def2-SVP on H to F, def2-TZVP on heavier atoms (less the main groups' f functions), and diffuse functions on N, chalcogens and halogens. They were ranked by their free energy in ωB97M-V, the main method, less 8 kJ/mol for each bound water, which is our estimate of its gain from outer waters. The lowest was given outer waters, as were any close second and any likely form with one or two more bound waters, which may last only among outer ones. The lowest of those was then taken, by that method and the potential's vibrations, or by DFT's own where those were in doubt. It's used in every method. The model with no outer waters uses the form from which that cluster was begun, which needn't be its own lowest. Except under its clusters, a species is described below as it is with no outer waters.", "outer_waters": "The learned potential searched about 250 arrangements of the outer waters on that form, and B3LYP-D4 relaxed the whole of the likeliest cluster in which the solute keeps its protons and ligands. Its vibrations are from one-sided differences of DFT's forces, less the potential's estimate of their anharmonic error. A solute X has the chemical potential of X(H₂O)₁₂, less that of (H₂O)₁₂ at a twelfth of the liquid's concentration. One minimum so stands for the liquid's many arrangements. Bound waters may come off as it relaxes, which leaves more than 12 outer ones, and those further ones are subtracted at water's own chemical potential. The solute's conformation isn't searched again among the waters, so it may keep an inner hydrogen bond that they would really open. A free ligand, or an ion with only water's ligands, usually has the mean of two or three independent searches. Any CCSD(T) value with outer waters is ωB97M-V's, plus what CCSD(T) changes in the reaction without them, in which each proton is for this counted as H₃O⁺ less H₂O. There is none if a species has another form among the waters.", "free_energies": "All methods share the terms for nuclear motion: a rigid rotor with B3LYP-D4's unscaled harmonic vibrations, from differences of its forces, with Grimme's free-rotor entropy for modes under about 100 cm⁻¹. Small imaginary wavenumbers, which waters' nearly free turns often give, count as real. The terms include the spin's multiplicity and the symmetry number, which for a complex and its clusters is that of its donors on the nearest ideal polyhedron, halved if it's chiral and its ligand isn't. A linear complex has the whole molecule's, if that is larger. Other forms, conformers and orbital degeneracy aren't counted. Solutes are at 1 mol/L, and water is the pure liquid.", "energies": "Final energies are single points by PySCF, in the def2-TZVPD basis with density fitting, in SMD's continuum of water at 25 °C, with SMD18's radii for Br and I and at least 2 Å for each metal. Elements past Kr have def2's scalar-relativistic core potentials, and there is no other relativity, no spin–orbit coupling and no counterpoise correction. The second continuum is C-PCM, with 1.2 times the van der Waals radii (1.32 Å for H, and at least 2.4 Å for metals) and no surface tensions. The values in a vacuum are on the same structures. There most ions with two or more negative charges don't bind their last electrons, which only the basis holds in. CCSD(T) is a composite estimate of its basis limit in a vacuum, with ωB97M-V's solvation energy added: Hartree–Fock in quadruple zeta, MP2's correlation extrapolated from triple and quadruple zeta (both by PySCF), and Psi4's DLPNO-CCSD(T) less its local MP2 in triple zeta, with its normal cut-offs, but for a tight one on pairs and looser ones on triples. The bases are jun-cc-pV(n+d)Z for H, B to F and Al to Cl, cc-pwCVnZ for the d block, and aug-cc-pwCVnZ less its highest diffuse shell for the heavier p block, with core potentials from Cu on. The d block's outer cores and the heavier p block's d shells are correlated, and other cores are frozen. On 14 small reactions of ours, the local approximation was 0.014 eV (0.6% of their mean size) from canonical CCSD(T) on average, and at most 0.04 eV (3%), and bound every complex a little too weakly.", "water": "With outer waters, a water molecule's chemical potential is the step from (H₂O)₁₂ to (H₂O)₁₃, by the means of about 16 searches of each. Without them, it's that of one molecule in the continuum, at 55.34 mol/L.", "properties": "Charges, spins and Wiberg's bond orders are of ωB97M-V's orbitals in SMD, in intrinsic atomic orbitals that are built on the free atoms' Hartree–Fock orbitals. The frontier levels are that calculation's too, where the lowest empty one is often a diffuse state, and the dipole is about the centre of mass.", "tests": "Of 464 species that were searched again with twice the starts, 13 came out over 14 kJ/mol lower with outer waters, which is 2.5 powers of ten in a constant, and 13 as much higher. The largest fall was 25 kJ/mol. Of 925 searches of outer waters on ions that had several, 1 ended over 25 kJ/mol above their middle one, or the lower of two. Such a stray is left out, but wouldn't be noticed in a complex with a ligand, which nearly always has only one. In 189 reactions with no outer waters, ωB97M-V/def2-QZVPPD was 2.9 kJ/mol from the main method on average (4.2% of their free energies' mean size). In 189 reactions with no outer waters, ωB97M-V by Psi4 was 0.9 kJ/mol from the main method on average (1.3% of their free energies' mean size).", "runs": "The runs below include those on rival forms, whose warnings needn't apply to the forms that are used."}, "results": [{"model": "with 12 outer waters", "equation": "[Ge(OH)₅]⁻ + C₂H₅NO₂ ⇌ [Ge(C₂H₄NO₂)(OH)₄]⁻ + H₂O", "known_error": "We found too few measured constants of this sort to check it. As a rough guide, this is the check of our binding constants. Against 553 binding constants that were measured, or follow from measured constants, ωB97M-V's values with 12 outer waters were 2.5 powers of ten off on average (50% of their mean size), with a mean error of +1.8.", "scatter": "Independent searches of one solute's outer waters scatter by about 6 kJ/mol, which here is a standard deviation of about 1.3 in the value.", "log₁₀ K of exchange": {"ωB97M-V": 5.3, "PBE0-D3(BJ)": 4.1, "r²SCAN-D4": 4.6, "CCSD(T)": 3.5}, "agreement": "The 4 methods agree in sign, and span 1.8, or 34% of ωB97M-V's value. They share the structures and the model of the water, whose errors aren't in that spread."}, {"model": "with no outer waters", "equation": "[Ge(OH)₅]⁻ + C₂H₅NO₂ ⇌ [Ge(C₂H₄NO₂)(OH)₄]⁻ + H₂O", "known_error": "We found too few measured constants of this sort to check it. As a rough guide, this is the check of our binding constants. Against 553 binding constants that were measured, or follow from measured constants, ωB97M-V's values with no outer waters were 9.3 powers of ten off on average (185% of their mean size), with a mean error of +9.3.", "log₁₀ K of exchange": {"ωB97M-V": 4.2, "PBE0-D3(BJ)": 3.5, "r²SCAN-D4": 3.4, "LC-ωPBE-D3(BJ)": 3.9, "CCSD(T)": 2.5}, "agreement": "The 5 methods agree in sign, and span 1.7, or 40% of ωB97M-V's value. They share the structures and the model of the water, whose errors aren't in that spread.", "in_another_continuum": {"ωB97M-V in C-PCM": 6.3}}], "free_energy's_parts_kJ_per_mol": {"ωB97M-V energy in a vacuum": -180.0, "ωB97M-V SMD solvation": 146.9, "B3LYP-D4 nuclear motion, with spin and symmetry": 9.0, "total with no outer waters": -24.0, "ωB97M-V change to the model with outer waters": -5.9, "total with 12 outer waters": -30.0}, "species": [{"species": "[Ge(OH)₅]⁻", "spin": "singlet", "coordination_number": 5, "shape": "trigonal bipyramidal", "bonds_to_the_centre": [{"donor": "OH", "B3LYP-D4_lengths_Å": [1.829, 1.829, 1.833, 1.875, 1.911], "ωB97M-V_bond_orders": [0.68, 0.67, 0.67, 0.6, 0.57]}], "ωB97M-V_charges_e": {"Ge": 1.7, "OH, on average": -0.54}, "most_positive_proton": {"on": "O", "ωB97M-V_charge_e": 0.395, "B3LYP-D4_bond_length_Å": 0.97}, "ωB97M-V_levels_eV": {"highest filled": -10.426, "lowest empty": 0.683}, "ωB97M-V_dipole_D": 5.75, "ωB97M-V_SMD_solvation_energy_kJ_per_mol": -310.9, "CCSD_T1_diagnostic": 0.0137, "B3LYP-D4_zero_point_energy_kJ_per_mol": 178.2, "B3LYP-D4_symmetric_stretch_of_the_bonds_to_the_centre_cm⁻¹": 607, "symmetry_number": 6, "searched": {"relaxations by the learned potential": 264, "constitutions ranked by DFT": 7, "forms that DFT began to relax": 7}, "other_forms": [{"form": "[GeO(OH)₃]⁻", "spin": "singlet", "shape": "tetrahedral", "donors": {"OH": 3, "O": 1}, "free_energy_above_it_with_no_outer_waters_kJ_per_mol": {"ωB97M-V": 12.7, "PBE0-D3(BJ)": 8.2, "r²SCAN-D4": 15.8, "LC-ωPBE-D3(BJ)": 8.3}}], "its_clusters_with_outer_waters": [{"hydrogen_bonds_given_to_the_outer_waters": 5, "hydrogen_bonds_taken_from_them": 7, "ωB97M-V_charge_on_them_e": -0.33, "B3LYP-D4_bonds_to_the_centre_Å": {"OH": [1.814, 1.826, 1.83, 1.887, 1.918]}, "ωB97M-V_chemical_potential_less_that_with_no_outer_waters_kJ_per_mol": -2.9}, {"hydrogen_bonds_given_to_the_outer_waters": 3, "hydrogen_bonds_taken_from_them": 6, "ωB97M-V_charge_on_them_e": -0.33, "B3LYP-D4_bonds_to_the_centre_Å": {"OH": [1.812, 1.829, 1.837, 1.879, 1.902]}, "ωB97M-V_chemical_potential_less_that_with_no_outer_waters_kJ_per_mol": -7.5}, {"hydrogen_bonds_given_to_the_outer_waters": 5, "hydrogen_bonds_taken_from_them": 6, "ωB97M-V_charge_on_them_e": -0.28, "B3LYP-D4_bonds_to_the_centre_Å": {"OH": [1.824, 1.827, 1.827, 1.871, 1.932]}, "ωB97M-V_chemical_potential_less_that_with_no_outer_waters_kJ_per_mol": 8.0}]}, {"species": "C₂H₅NO₂", "spin": "singlet", "the_ligands'_movable_protons_are_on": {"amine N": 1}, "most_positive_proton": {"on": "N", "ωB97M-V_charge_e": 0.39, "B3LYP-D4_bond_length_Å": 1.029}, "ωB97M-V_most_negative_donor's_charge_e": -0.76, "ωB97M-V_levels_eV": {"highest filled": -9.966, "lowest empty": 1.012}, "ωB97M-V_dipole_D": 15.44, "ωB97M-V_SMD_solvation_energy_kJ_per_mol": -195.6, "CCSD_T1_diagnostic": 0.016, "B3LYP-D4_zero_point_energy_kJ_per_mol": 213.5, "symmetry_number": 1, "searched": {"relaxations by the learned potential": 264, "constitutions ranked by DFT": 4, "forms that DFT began to relax": 11}, "its_clusters_with_outer_waters": [{"hydrogen_bonds_given_to_the_outer_waters": 3, "hydrogen_bonds_taken_from_them": 3, "ωB97M-V_charge_on_them_e": -0.06, "ωB97M-V_chemical_potential_less_that_with_no_outer_waters_kJ_per_mol": -8.4}, {"hydrogen_bonds_given_to_the_outer_waters": 2, "hydrogen_bonds_taken_from_them": 3, "ωB97M-V_charge_on_them_e": -0.11, "ωB97M-V_chemical_potential_less_that_with_no_outer_waters_kJ_per_mol": -5.4}, {"hydrogen_bonds_given_to_the_outer_waters": 3, "hydrogen_bonds_taken_from_them": 5, "ωB97M-V_charge_on_them_e": -0.12, "ωB97M-V_chemical_potential_less_that_with_no_outer_waters_kJ_per_mol": -6.4}]}, {"species": "[Ge(C₂H₄NO₂)(OH)₄]⁻", "spin": "singlet", "coordination_number": 6, "shape": "octahedral", "opposite_each_other": ["OH and OH", "OH and amine N of C₂H₄NO₂", "OH and carboxyl O of C₂H₄NO₂"], "bonds_to_the_centre": [{"donor": "carboxyl O of C₂H₄NO₂", "B3LYP-D4_lengths_Å": [2.033], "ωB97M-V_bond_orders": [0.39]}, {"donor": "amine N of C₂H₄NO₂", "B3LYP-D4_lengths_Å": [2.122], "ωB97M-V_bond_orders": [0.38]}, {"donor": "OH", "B3LYP-D4_lengths_Å": [1.863, 1.863, 1.873, 1.886], "ωB97M-V_bond_orders": [0.61, 0.62, 0.6, 0.59]}], "ωB97M-V_charges_e": {"Ge": 1.65, "C₂H₄NO₂": -0.42, "OH, on average": -0.56}, "most_positive_proton": {"on": "O", "ωB97M-V_charge_e": 0.387, "B3LYP-D4_bond_length_Å": 0.968}, "ωB97M-V_levels_eV": {"highest filled": -10.056, "lowest empty": 0.786}, "ωB97M-V_dipole_D": 9.99, "ωB97M-V_SMD_solvation_energy_kJ_per_mol": -328.8, "CCSD_T1_diagnostic": 0.0146, "B3LYP-D4_zero_point_energy_kJ_per_mol": 325.7, "symmetry_number": 1, "searched": {"relaxations by the learned potential": 352, "constitutions ranked by DFT": 32, "forms that DFT began to relax": 12}, "B3LYP-D4_harmonic_wavenumbers_cm⁻¹": "62 85 105 149 172 189 198 220 240 256 262 273 277 286 295 302 440 492 530 550 560 578 590 665 736 853 878 887 901 924 944 1081 1096 1159 1313 1347 1383 1428 1577 1659 3085 3146 3490 3564 3803 3806 3808 3810", "B3LYP-D4_atoms_Å": "Ge 0.000 0.000 0.000; N -1.402 -0.735 1.413; C -2.583 -1.300 0.747; C -2.278 -1.628 -0.712; O -1.183 -1.149 -1.189; O -3.080 -2.303 -1.370; H -1.659 0.029 2.041; H -0.924 -1.442 1.976; H -3.399 -0.563 0.749; H -2.945 -2.207 1.251; O 1.008 0.492 -1.488; O -1.227 1.380 -0.313; O 1.049 -1.527 0.357; O 0.864 0.962 1.341; H 0.827 -2.231 -0.269; H 1.665 0.492 1.614; H -0.856 2.209 0.022; H 1.781 -0.089 -1.541", "its_clusters_with_outer_waters": [{"hydrogen_bonds_given_to_the_outer_waters": 4, "hydrogen_bonds_taken_from_them": 9, "ωB97M-V_charge_on_them_e": -0.48, "B3LYP-D4_bonds_to_the_centre_Å": {"carboxyl O of C₂H₄NO₂": [1.989], "amine N of C₂H₄NO₂": [2.086], "OH": [1.873, 1.874, 1.877, 1.896]}, "ωB97M-V_chemical_potential_less_that_with_no_outer_waters_kJ_per_mol": -22.5}], "the_first_cluster's_B3LYP-D4_atoms_Å": "Ge 0.000 0.000 0.000; N -0.728 -1.052 1.648; C -2.057 -1.617 1.361; C -2.308 -1.651 -0.141; O -1.440 -1.058 -0.875; O -3.315 -2.212 -0.597; H -0.773 -0.420 2.451; H -0.063 -1.799 1.881; H -2.838 -0.990 1.814; H -2.160 -2.634 1.764; O 0.361 0.813 -1.653; O -1.307 1.282 0.399; O 1.184 -1.434 -0.369; O 1.296 0.852 1.051; H 1.022 -1.815 -1.261; H 2.158 0.396 0.985; H -0.995 2.197 0.233; H 1.286 0.673 -1.904; O 1.248 -3.364 1.501; H 1.303 -2.707 0.756; H 2.090 -3.276 1.971; O -1.939 1.628 3.053; H -1.017 1.684 3.385; H -1.809 1.519 2.079; O -1.087 2.845 -2.741; H -0.473 2.160 -2.373; H -1.965 2.514 -2.433; O 0.829 1.584 3.614; H 1.206 2.471 3.712; H 1.026 1.324 2.676; O -3.282 1.624 -1.527; H -3.422 0.799 -2.043; H -2.640 1.382 -0.815; O -0.869 -0.453 -3.791; H -0.845 0.237 -4.491; H -0.501 0.007 -2.996; O -3.561 -0.753 -3.062; H -3.530 -1.362 -2.294; H -2.623 -0.698 -3.362; O 1.986 3.380 0.385; H 2.321 3.793 1.195; H 1.747 2.451 0.647; O 0.731 -2.555 -2.926; H 1.550 -2.646 -3.436; H 0.211 -1.867 -3.399; O -0.647 4.007 -0.162; H -0.767 3.809 -1.114; H 0.319 3.897 0.002; O -1.007 1.882 -5.329; H -0.200 2.203 -5.760; H -1.026 2.337 -4.450; O 3.644 -0.762 0.432; H 2.819 -1.103 -0.005; H 4.123 -0.290 -0.265"}], "run_times": ["a search by a learned potential (OrbMol-v2, with a cheap continuum), with single points by B3LYP-D4 in C-PCM water in PySCF, 4 runs (3 to 11 atoms): 18 to 89 s each on 8 vCPUs (AMD EPYC, Intel Xeon).", "relaxation of the likeliest forms by B3LYP-D4 in C-PCM water, in PySCF, 4 runs (3 to 11 atoms): 17 to 216 s each on 4 vCPUs (AMD EPYC).", "a search by a learned potential (OrbMol-v2, with a cheap continuum), with single points and forces by B3LYP-D4 in C-PCM water in PySCF, 3 runs (14 to 21 atoms): 85 to 594 s each on 8 vCPUs (AMD EPYC, Intel Xeon).", "relaxation of the likeliest forms by B3LYP-D4 in C-PCM water, in PySCF, 3 runs (14 to 21 atoms): 85 to 534 s each on 8 vCPUs (AMD EPYC, Intel Xeon).", "vibrations by B3LYP-D4 in C-PCM water, in PySCF, 4 runs (3 to 11 atoms): 5 to 200 s each on 4 vCPUs (AMD EPYC).", "def2-TZVPD single points in PySCF, in four functionals in SMD water, and in ωB97M-V also in C-PCM and a vacuum, 11 runs (3 to 21 atoms): 11 to 485 s each on 4 vCPUs (AMD EPYC, Intel Xeon).", "a search for forms with more bound waters by a learned potential (OrbMol-v2, with a cheap continuum), with single points by B3LYP-D4 in C-PCM water in PySCF (14 atoms): 29 s on 8 vCPUs (AMD EPYC).", "a search of outer waters by a learned potential (OrbMol-v2, with a cheap continuum), 7 runs (46 to 54 atoms): 656 to 1,175 s each on 32 vCPUs (AMD EPYC, Intel Xeon).", "relaxation with outer waters by B3LYP-D4 in C-PCM water, in PySCF, 7 runs (46 to 54 atoms): 357 to 733 s each on 16 vCPUs (AMD EPYC).", "vibrations with outer waters by B3LYP-D4 in C-PCM water, in PySCF, 11 runs (46 to 54 atoms): 1,013 to 2,850 s each on 32 vCPUs (AMD EPYC, Intel Xeon).", "def2-TZVPD single points in PySCF, in three functionals in SMD water, 6 runs (46 to 47 atoms): 569 to 766 s each on 16 vCPUs (AMD EPYC).", "vibrations by B3LYP-D4 in C-PCM water, in PySCF (18 atoms): 315 s on 16 vCPUs (AMD EPYC).", "def2-TZVPD single points in PySCF, in three functionals in SMD water (54 atoms): 679 s on 32 vCPUs (AMD EPYC)."]}